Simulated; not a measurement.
{"formula": "WO3", "space_group": "Pbcn", "property": "band gap's change with temperature", "method": {"name": "the non-adiabatic theory of Allen, Heine and Cardona, with r²SCAN's electrons and harmonic phonons from displaced atoms in a supercell", "program": "VASP 6.6.1, with our DFT code for the Born charges and the electronic permittivity; UPET 0.3.1 for the learned potentials; phonopy 4.13.0 to test the phonons; and our own scripts for the force constants, the longest polar waves and Fröhlich's estimate", "known_error": "In our tests on tetrahedral group IV, III–V and II–VI semiconductors, 12 slopes near 300 K were typically 12% off measurement, mostly too gentle, and 15 zero-point shifts 40% off (most against the values in Miglio et al., arXiv:2011.12765), mostly too large in size, but other crystals may err far more: in LiH the method missed nearly all of the gap's measured fall from 0 to 300 K."}, "notes": ["The phonons were calculated in one supercell, of 64 atoms and with one wave vector for its electrons, and interpolated to a mesh of 10×10×10, with a correction for longer polar waves.", "A broadening of the levels by 20 meV leaves the polar phonons' part of the slope unsure by about 20%, and usually too steep.", "With W, spin–orbit coupling can change an edge and its shift.", "Each shift, and each change of the cell, is from the static crystal, whose atoms are at rest. A band edge's shift is positive upward in energy. The edges' wave vectors are the ground state's, and a real or warm crystal may order its valleys otherwise. Excitons, spin–orbit coupling and the phonons' anharmonicity are left out.", "Fröhlich's binding, αħω, is what the field of the polar phonons alone would give a carrier at its band edge, and is only for comparison. Its mass is the square of the mean of √m over directions and over the edge's bands, a polar phonon's energy from the edge.", "The remaining notes are on the crystal's structure and ground state.", "A measured crystal that otherwise matches it is reported with a distortion to a lower symmetry, which the calculated one lacks.", "The gap in r²SCAN is typically 20 to 30% too narrow, by our tests."], "caution": "Some of these results are doubtful; see the notes after them.", "structure": {"cell": {"a": 7.338, "b": 7.769, "c": 7.58}, "sites": [["W", "8d", 0.2482, 0.2181, 0.0279], ["O", "8d", 0.0004, 0.2206, 0.9655], ["O", "8d", 0.2144, 0.2424, 0.2594], ["O", "8d", 0.2181, 0.4948, 0.0122]], "relaxed_in": "r²SCAN", "starting_structure": "a calculated one from the Materials Project"}, "values": {"slope_at_300_K_meV_per_K": null, "zero_point_shift_meV": null, "shift_at_300_K_meV": null}, "ground_state": {"method": "r²SCAN", "program": "our DFT code", "energy_above_hull_meV_per_atom": 0, "band_gap_eV": 2.01, "band_gap_with_spin_orbit_eV": 1.94, "magnetic_order": "none"}, "notes_on_the_results": {"notes": ["No value is given.", "In r²SCAN a phonon branch is imaginary or nearly so between the wave vectors that were calculated.", "Either the crystal is close to a distortion or the interpolation fails, and harmonic averages can't be trusted.", "The run's numbers follow all the same, and may be far off.", "Relaxed again for the vibrations, in the same cell, the atoms move by up to 0.03 Å.", "At a fixed lattice, zero-point motion moves the valence edge (at Γ) by +261 meV and the conduction edge (at Γ) by −88, and so the gap by −349.", "At 300 K these are +331, −71 and −401 meV.", "For comparison, the long-range field of polar phonons alone would bind a hole by 289 meV (α = 3.5, with ⟨√m⟩² = 2.8 electron masses), and an electron by 129 meV (α = 1.6, with ⟨√m⟩² = 0.58 electron masses).", "That is Fröhlich's αħω, with ε∞ = 5.3, ε₀ = 42.0 and a mean polar phonon of 83 meV.", "The phonons' mean energy is 50 meV.", "The atoms' root mean square displacements along one axis at 0 and 300 K are, in pm: O 5.8 and 9.3; W 2.6 and 6.0.", "The crystal distorts, or has imaginary modes at rest or under a slight strain, in the learned potential PET-OMAD, which relaxes the structure in place of DFT.", "The thermal expansion is left out, since in the learned potential PET-MAD, which relaxes the structure in place of DFT, a deformation that keeps the crystal's symmetry lowers its energy, or costs next to nothing, at rest or under a slight strain.", "Without the expansion there are no totals.", "At a fixed lattice, the gap changes by −0.263 meV/K near 300 K.", "None of these shifts is settled.", "Halving that mesh moves the shifts at 0 and 300 K by 21 and 14 meV, and the slope by 0.12 meV/K, so they are rough.", "Some phonons come out imaginary or next to zero from the interpolation, and the imaginary ones are left out.", "A second run, in a wider supercell, could outlast the 20 hours that a run is given here.", "In VASP's runs for the vibrations, the gap between the wave vectors of the ground state's edges is 1.91 eV before any shift."]}, "run_times": {"this_property": ["Our DFT code, r²SCAN single point (32 atoms, 36 k-points): 17 s on 4 vCPUs (AMD EPYC).", "Our DFT code, r²SCAN DFPT permittivity and Born charges with their ground state (32 atoms, 36 k-points, further k-points of its own for the field's response): 1.9 min on 16 vCPUs (AMD EPYC).", "The learned potential PET-OMAD, relaxation, and quasi-harmonic phonons in supercells (32-atom unit cell): 4.4 min on 16 vCPUs (AMD EPYC).", "The learned potential PET-MAD, relaxation and elastic constants (32 atoms): 25 s on 16 vCPUs (Intel Xeon)."]}}